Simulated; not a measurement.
{"formula": "Zr3Ir2CuZnAl2", "space_group": "Amm2", "property": "optical response and colour of a metal", "method": {"name": "r²SCAN", "program": "dft", "known_error": "In our tests on 21 metals, its reflectance near 633 nm missed the measured one by 4 percentage points in the median, but by 19 to 28 in copper, TiN and AuAl₂, and in an earlier test by 38 in VN."}, "notes": ["The spectrum is that of independent particles, without local fields or spin–orbit coupling. The free electrons' damping isn't calculated, but taken as 0.1 eV. The transitions between bands are smeared by 0.1 eV, and their lifetimes, which would smooth peaks and dips, are left out.", "A reflectance is a flat surface's at normal incidence, and the colour is that of its mirror reflection in daylight. They and ε are means over polarisations. The film is free-standing and has that mean ε, and the sunlight is AM1.5G. The sphere is far smaller than the wavelength, and a value for a range is a mean over photon energy.", "The lowest plasmon is taken as the first energy at which ε₁ rises through zero with an ε₂ under 2, or under 5 if that zero is sharp. The strongest peak of energy loss can lie far higher. Over 8 eV ε₁ often grazes zero, so the plasmon can be many eV wide, and another zero could have counted. Its energy hasn't been tested against measurement."], "values": {"unscreened_plasma_energy_of_free_electrons_eV": 3.62, "least_unscreened_plasma_energy_over_polarisations_eV": 1.81, "polarisation_of_plasmon_and_onset": "along a", "lowest_plasmon_eV": 16.5, "interband_onset_eV": null, "reflectance_percent": {"450 nm": 54, "550 nm": 56, "633 nm": 58, "650 nm": 58}, "permittivity_at_633_nm": {"ε1": -0.49, "ε2": 25}, "interband_ε2": {"0.5 eV": 46, "0.75 eV": 26, "1 eV": 35, "1.25 eV": 40, "1.5 eV": 37, "2 eV": 24, "3 eV": 15, "5 eV": 10}, "plasmonic_quality_−ε1/ε2_at_633_nm": 0.02, "colour_CIELAB": {"L*": 80, "a*": -2, "b*": 2, "C*": 3}, "sunlight_absorbed_by_an_opaque_piece_percent": 41, "daylight_through_a_10_nm_film_percent": 18, "width_of_hyperbolic_range_eV": 0.0, "absorption_of_a_small_sphere_in_water_um2_per_um3": {"400 to 700 nm": 13, "700 to 1350 nm": 3.8}, "mean_interband_ε2_from_800_to_2500_nm": 35}, "structure": {"cell": {"a": 3.427, "b": 12.383, "c": 7.181}, "sites": [["Zr", "2a", 0, 0, 0], ["Zr", "4d", 0, 0.2, 0.382], ["Ir", "4e", 0.5, 0.1699, 0.0833], ["Cu", "2a", 0, 0, 0.5882], ["Zn", "2b", 0.5, 0, 0.3323], ["Al", "4e", 0.5, 0.1258, 0.7154]], "relaxed_in": "r²SCAN", "starting_structure": "a calculated one from the Open Quantum Materials Database"}, "ground_state": {"method": "r²SCAN", "program": "dft", "energy_above_hull_meV_per_atom": 27, "magnetic_order": "none"}, "notes_on_the_results": {"notes": ["The free electrons' plasma energy is 3.62 eV (5.6 along a, 1.8 along b and 2.1 along c). The plasmon is given for light polarised along a, where the crystal conducts best. That polarisation's ε₁ first rises through zero at 2.08 eV, but with an ε₂ of 19 that is too damped to count as a plasmon. The lowest zero that is sharp, or has little loss, is the plasmon at 16.50 eV.", "Up to 8 eV, the mean ε₂ of the transitions between bands has a local peak of 40 at 1.3 eV. For light polarised along a, the ε₂ of the transitions between bands is already over 1 at 0.3 eV, the lowest energy that is looked at, so no onset is given. A clear window, in which it stays under 1 just above the plasmon, is looked for only where the plasmon lies under 5 eV.", "At 633 nm, by axis, ε is −1.7 + 22i along a, −0.34 + 27i along b and 0.55 + 26i along c. Depending on the polarisation, it reflects 56% along a, 59% along b and 58% along c, a contrast of 2 points by the unrounded values.", "The absorption of a small sphere of it in water has no strong, clear peak between 0.5 and 5 eV, but rises to 53 μm² per μm³ by 5 eV. The sphere's plasmon needs ε₁ near −3.5 and a small ε₂.", "From 0.3 eV, the lowest energy that is looked at, to 2.08 eV, ε₁ is negative for one polarisation and positive for another, and that is the widest of several such stretches. But to count as hyperbolic it has to be larger in size than ε₂ in both, and no such range is 0.05 eV wide. Within that stretch it comes nearest at 0.76 eV, where ε is −36 + 19i along a, 33 + 33i along b and 23 + 36i along c."]}, "run_times": {"this_property": ["r²SCAN single point with independent-particle optics (9 atoms, 396 k-points, 99-point k-mesh for the optics, 127 bands, k·p interpolation between the k-points): 89 s on 4 vCPUs (AMD EPYC)."]}}